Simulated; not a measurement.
{"formula": "K2Ag2PbF6", "space_group": "C2/m", "property": "Bader charges", "method": {"name": "r²SCAN, with Bader's analysis of the density", "program": "our DFT code", "known_error": "In our tests on over 100 crystals, our DFT code's and VASP's mean charges of an element differed by 0.01 e in the median, and by about 0.3 e at most, in perchlorates, where our DFT code's match a calculation with all the electrons."}, "notes": ["A Bader charge is not an oxidation state: in a salt it's usually smaller, and in an alloy it also counts how the atoms share the space.", "Our own script averages the atoms' charges, and gives any maximum of the density on a bond between two like atoms of a non-metal or metalloid to those atoms.", "The values leave out spin–orbit coupling.", "The remaining notes are on the crystal's structure and ground state.", "r²SCAN puts Cu's and Ag's filled d levels too high, so such a compound's gap is typically 1 to 2 eV too narrow, and can close.", "With spin–orbit coupling a gap in r²SCAN is usually too narrow, so it needn't be nearer the real one than the gap without."], "values": {"mean_charges_e": {"K": 0.89, "Ag": 0.7, "Pb": 1.59, "F": -0.79}, "mean_basin_volumes_Å3": {"K": 19.8, "Ag": 22.1, "Pb": 21.8, "F": 16.2}}, "structure": {"cell": {"a": 11.871, "b": 6.208, "c": 6.118, "beta": 115.42}, "sites": [["K", "4i", 0.2347, 0, 0.6564], ["Ag", "4i", 0.4189, 0, 0.2571], ["Pb", "2a", 0, 0, 0], ["F", "4i", 0.2171, 0, 0.068], ["F", "8j", 0.0787, 0.2607, 0.3315]], "relaxed_in": "r²SCAN", "starting_structure": "a calculated one from the Alexandria database"}, "ground_state": {"method": "r²SCAN", "program": "our DFT code", "energy_above_hull_meV_per_atom": 86, "magnetic_order": "none"}, "run_times": {"this_property": ["Our DFT code, r²SCAN single point with Bader charges (11 atoms, 192 k-points): 32 s on 4 vCPUs (Intel Xeon)."]}}